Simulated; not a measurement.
{"material": "amorphous SiO₂/largely crystalline HfO₂ with an oxide layer of 50% Ac and 50% Tl, at 3.6×10¹⁴ cations/cm²", "family": "thinner and thicker dipole layers between amorphous silica and largely crystalline hafnia", "design": {"dopant": "Ac", "codopant": "Tl", "share": 50, "cations": 4}, "added_cations_1e14_per_cm2": {"Ac": 1.81, "Tl": 1.81}, "method": "Learned potentials made this structure. NEP89 quenched the two films, and PET-MAD relaxed them, and then, with every mass set to 25 u, melted the middle of the stack at 5000 K, held it at 3200 K for 4.5 ps, cooled it to 1400 K in 9 ps and then to 100 K, and relaxed it. r²SCAN at 500 eV (PAW, Γ point, dipole correction) then relaxed it for up to 12 steps, towards 0.12 eV/Å. Atoms tagged 0 stayed where the potentials put them, and those tagged 2 moved as one body. The undoped stacks' and crystalline oxides' values were calculated beforehand in the DFT code, with the same PAW files. A threshold shift is the vacuum step of a blank, which is the same stack with a layer of HfO₂, less this stack's. The blank's layer has as many cations as this one. What HSE06 adds to the blank is taken from a blank with eight. No cell was tested for whether bonds still join the silica to the hafnia.", "check_against_measurements": "At this dose the method failed its check. With La, Al and Y, mean shifts from the blank were 0.165 V off, where predicting no shift gives 0.166, though the three came out in the measured order. From the stack with no layer, which wasn't the check's zero, they were 0.05 V off. The measured values were interpolated or scaled from other doses, and the other elements and quantities are unchecked at this one. No measured shift was compared for Ac. No measured shift was compared for Tl.", "limits": "There is no silicon channel, gate metal or fixed charge, and the layer was put at the interface by hand. The potentials have no explicit long-range electrostatics. PET-MAD's energies favour large dipoles more than r²SCAN's do, so it probably exaggerates differences between layers. The slab's free faces can set its gap. The melt's height is fixed by an assumed volume for each oxide, which the added thickness mostly repeats.", "note": "This is one small glass. Its step scatters from glass to glass by 0.6 to 1.2 V, depending on the layer, so only the mean of many is a prediction. A state's shares are as the DFT code divides it among the atoms, and another division would give other shares.", "zero_of_the_shifts": "The blank only adds HfO₂ to HfO₂, which should shift nothing, yet its vacuum step lies 0.21 ± 0.05 V from that of the stack with no layer, for an unknown cause. So the zero of these shifts is unsure by about that much, and those from the blank were mostly more negative than the measured ones.", "threshold_shift_of_all_cells_V": {"mean": -0.551, "standard_error": 0.073, "cells": 127, "mean_from_the_stack_with_no_layer": -0.332}, "r2SCAN": {"vacuum_step_hafnia_less_silica_eV": -0.796, "slab_gap_eV": 4.044, "highest_filled_state_shares": {"O": 0.62, "Si": 0.02, "Hf": 0.04, "Ac": 0.0, "Tl": 0.32}, "lowest_empty_state_shares": {"O": 0.53, "Si": 0.06, "Hf": 0.24, "Ac": 0.1, "Tl": 0.07}, "threshold_shift_V": -0.615, "largest_force_left_eV_per_angstrom": 0.101, "dopants": {"Ac": {"effective_coordination_number": 5.07, "oxygen_bond_angstrom": 2.53, "share_of_its_oxygens_on_Si": 0.5, "share_of_its_oxygens_on_Hf": 0.58}, "Tl": {"effective_coordination_number": 5.09, "oxygen_bond_angstrom": 2.75, "share_of_its_oxygens_on_Si": 0.36, "share_of_its_oxygens_on_Hf": 0.73}}, "Si_O_Si_bridges": 44, "oxygens_on_one_Si": 8, "O_O_bonds": 0}, "structure_from_the_learned_potentials": {"cell_angstrom": [10.5, 10.5, 28.0], "elements": "O Si O Si O O Si Si O Si O Si O O O O Si O O O O Si Si O O O Si O O O O O Si O O O O Si O O O O Si O O Si Si Si O O O Si O O Si O O O O O O Si Si O O O O O Si Si Si Si O Hf O O Hf O O O Hf Hf O O O Hf O Hf O Hf O O Hf O O O O Hf O O O O O Hf Hf O O Hf Hf O O Hf Hf O Hf O O Hf O O O O O O O O Hf O Hf O Hf O O O O O O Hf O O O Hf Hf Hf O Ac Tl Ac O O O Tl", "tags": "00111000011111000101011110011001010101110110101111110011011000000000001111222222211212111121222212111111212122222222212111122221112212121111211111111111", "positions_angstrom": [[10.264, 2.8, 5.333], [2.263, 7.018, 6.878], [0.99, 5.682, 14.443], [9.004, 1.157, 10.64], [4.234, 7.543, 10.503], [3.798, 2.827, 8.123], [10.419, 5.594, 7.373], [8.931, 3.667, 5.842], [3.517, 6.931, 5.874], [5.039, 7.087, 11.852], [5.654, 2.005, 9.682], [4.112, 2.663, 9.742], [7.568, 4.156, 11.723], [5.322, 10.065, 10.755], [2.628, 7.058, 8.458], [5.298, 7.05, 7.698], [6.586, 6.3, 8.291], [10.422, 0.354, 10.631], [7.691, 7.498, 8.356], [8.788, 6.259, 10.44], [1.378, 5.684, 6.694], [0.979, 6.293, 15.973], [4.91, 9.946, 12.328], [9.151, 2.53, 9.816], [1.736, 8.702, 10.459], [4.754, 1.205, 6.181], [3.985, 2.627, 6.518], [7.712, 0.377, 10.042], [1.062, 7.932, 15.906], [5.816, 10.239, 8.152], [1.142, 0.468, 5.963], [5.174, 8.386, 12.802], [9.658, 3.0, 8.403], [3.301, 10.055, 12.663], [2.437, 2.69, 5.97], [4.14, 5.839, 12.421], [10.167, 6.987, 8.15], [7.408, 5.574, 10.965], [3.936, 4.222, 10.389], [5.725, 0.531, 13.188], [7.506, 3.908, 5.056], [2.062, 6.146, 10.786], [6.11, 0.434, 9.627], [3.308, 9.922, 7.273], [9.894, 4.232, 12.772], [5.055, 7.336, 6.111], [0.494, 9.556, 9.824], [9.05, 7.35, 9.247], [6.422, 5.509, 9.688], [8.824, 1.735, 12.161], [9.623, 8.685, 9.893], [0.83, 4.348, 13.527], [1.452, 8.335, 6.37], [1.031, 9.946, 8.37], [2.67, 7.443, 10.009], [3.376, 1.849, 10.885], [5.306, 8.948, 5.888], [2.199, 2.889, 17.198], [6.592, 6.607, 11.909], [5.923, 6.235, 5.246], [10.247, 4.506, 8.555], [1.723, 9.815, 6.948], [6.281, 4.722, 5.817], [6.855, 5.044, 7.306], [4.933, 3.802, 5.889], [8.547, 2.899, 7.225], [9.44, 5.187, 6.152], [0.447, 2.175, 7.818], [0.943, 2.064, 6.249], [4.836, 10.209, 6.846], [3.046, 5.062, 11.452], [8.542, 3.299, 12.73], [2.905, 1.127, 14.796], [0.725, 9.168, 17.638], [0.598, 6.379, 22.881], [0.593, 8.821, 22.942], [9.348, 2.433, 22.52], [2.344, 6.428, 20.922], [4.093, 6.378, 22.879], [2.345, 1.181, 20.938], [2.344, 7.674, 22.511], [3.88, 4.148, 17.028], [10.148, 5.839, 16.792], [9.344, 9.153, 21.129], [5.622, 5.243, 17.163], [5.847, 2.433, 22.52], [7.876, 7.362, 18.164], [5.922, 1.478, 18.856], [0.537, 10.49, 14.833], [2.187, 6.471, 18.867], [5.842, 6.432, 20.922], [2.139, 0.236, 17.211], [0.597, 5.015, 21.404], [2.345, 3.899, 21.123], [7.596, 8.821, 22.944], [0.595, 3.577, 22.939], [7.55, 10.434, 19.305], [9.345, 7.677, 22.513], [7.656, 2.346, 18.403], [2.657, 8.313, 18.255], [9.337, 9.936, 17.46], [4.003, 5.541, 19.173], [4.031, 0.17, 19.261], [9.433, 6.107, 18.713], [4.095, 10.267, 21.42], [0.693, 10.427, 19.287], [9.348, 6.429, 20.925], [2.243, 1.578, 18.86], [7.596, 10.269, 21.423], [5.847, 3.903, 21.125], [7.596, 1.135, 22.897], [2.346, 2.43, 22.52], [0.595, 10.267, 21.421], [9.349, 3.899, 21.121], [7.598, 5.015, 21.402], [0.598, 1.134, 22.897], [4.093, 8.819, 22.941], [1.196, 1.784, 15.866], [4.096, 1.133, 22.896], [4.302, 3.632, 15.253], [4.378, 2.708, 18.457], [0.667, 5.177, 19.316], [5.823, 0.214, 17.287], [5.846, 9.157, 21.133], [7.599, 3.578, 22.935], [5.846, 1.185, 20.938], [5.844, 7.675, 22.511], [2.313, 5.731, 16.856], [7.369, 9.219, 17.605], [0.934, 3.04, 14.415], [4.095, 5.015, 21.404], [2.344, 9.154, 21.13], [7.646, 5.159, 19.303], [9.346, 1.18, 20.939], [0.287, 7.628, 18.788], [7.593, 6.38, 22.875], [5.493, 8.157, 18.001], [4.087, 9.526, 17.497], [0.459, 2.397, 19.052], [3.798, 9.021, 15.583], [4.094, 3.576, 22.936], [9.382, 1.284, 18.679], [2.426, 9.785, 14.427], [6.025, 6.302, 18.736], [7.884, 2.895, 14.125], [4.197, 2.386, 13.263], [7.953, 4.054, 16.393], [8.6, 0.522, 14.773], [2.11, 4.208, 12.477], [9.793, 1.788, 16.587], [7.454, 9.197, 15.634], [6.007, 7.173, 15.072]]}, "structure_after_r2SCAN": {"cell_angstrom": [10.5, 10.5, 28.0], "elements": "O Si O Si O O Si Si O Si O Si O O O O Si O O O O Si Si O O O Si O O O O O Si O O O O Si O O O O Si O O Si Si Si O O O Si O O Si O O O O O O Si Si O O O O O Si Si Si Si O Hf O O Hf O O O Hf Hf O O O Hf O Hf O Hf O O Hf O O O O Hf O O O O O Hf Hf O O Hf Hf O O Hf Hf O Hf O O Hf O O O O O O O O Hf O Hf O Hf O O O O O O Hf O O O Hf Hf Hf O Ac Tl Ac O O O Tl", "tags": "00111000011111000101011110011001010101110110101111110011011000000000001111222222211212111121222212111111212122222222212111122221112212121111211111111111", "positions_angstrom": [[10.264, 2.8, 5.333], [2.263, 7.018, 6.878], [0.851, 5.604, 14.384], [8.972, 1.13, 10.618], [4.218, 7.514, 10.5], [3.798, 2.827, 8.123], [10.419, 5.594, 7.373], [8.931, 3.667, 5.842], [3.517, 6.931, 5.874], [5.005, 7.053, 11.857], [5.602, 1.962, 9.726], [4.053, 2.598, 9.737], [7.542, 4.129, 11.683], [5.302, 10.006, 10.76], [2.628, 7.058, 8.458], [5.298, 7.05, 7.698], [6.586, 6.3, 8.291], [10.403, 0.349, 10.62], [7.691, 7.498, 8.356], [8.762, 6.255, 10.44], [1.378, 5.684, 6.694], [0.782, 6.195, 15.916], [4.864, 9.903, 12.337], [9.127, 2.504, 9.796], [1.725, 8.68, 10.462], [4.754, 1.205, 6.181], [3.985, 2.627, 6.518], [7.685, 0.341, 10.027], [0.852, 7.831, 15.848], [5.816, 10.239, 8.152], [1.142, 0.468, 5.963], [5.123, 8.348, 12.807], [9.658, 3.0, 8.403], [3.251, 10.029, 12.663], [2.437, 2.69, 5.97], [4.087, 5.824, 12.425], [10.167, 6.987, 8.15], [7.381, 5.556, 10.957], [3.934, 4.127, 10.465], [5.678, 0.49, 13.189], [7.506, 3.908, 5.056], [2.054, 6.107, 10.754], [6.075, 0.403, 9.648], [3.308, 9.922, 7.273], [9.859, 4.147, 12.689], [5.055, 7.336, 6.111], [0.498, 9.554, 9.826], [9.047, 7.343, 9.251], [6.398, 5.507, 9.677], [8.744, 1.692, 12.132], [9.632, 8.671, 9.899], [0.766, 4.26, 13.483], [1.452, 8.335, 6.37], [1.031, 9.946, 8.37], [2.658, 7.422, 10.011], [3.204, 1.734, 10.739], [5.306, 8.948, 5.888], [1.959, 2.758, 17.155], [6.557, 6.577, 11.907], [5.923, 6.235, 5.246], [10.247, 4.506, 8.555], [1.723, 9.815, 6.948], [6.281, 4.722, 5.817], [6.855, 5.044, 7.306], [4.933, 3.802, 5.889], [8.547, 2.899, 7.225], [9.44, 5.187, 6.152], [0.447, 2.175, 7.818], [0.943, 2.064, 6.249], [4.836, 10.209, 6.846], [3.02, 5.026, 11.45], [8.486, 3.252, 12.699], [2.738, 0.94, 14.849], [0.486, 9.041, 17.589], [0.362, 6.242, 22.822], [0.357, 8.684, 22.883], [9.111, 2.296, 22.46], [2.108, 6.291, 20.863], [3.857, 6.241, 22.82], [2.109, 1.044, 20.879], [2.108, 7.537, 22.452], [3.635, 4.019, 17.012], [9.938, 5.733, 16.708], [9.108, 9.016, 21.07], [5.398, 5.091, 17.133], [5.611, 2.296, 22.461], [7.639, 7.216, 18.086], [5.698, 1.32, 18.796], [0.337, 10.387, 14.718], [1.949, 6.346, 18.819], [5.605, 6.295, 20.862], [1.895, 0.1, 17.169], [0.361, 4.879, 21.345], [2.109, 3.762, 21.063], [7.36, 8.684, 22.885], [0.359, 3.441, 22.879], [7.31, 10.285, 19.248], [9.108, 7.54, 22.453], [7.425, 2.204, 18.372], [2.42, 8.185, 18.22], [9.102, 9.805, 17.387], [3.762, 5.396, 19.12], [3.802, 0.016, 19.209], [9.199, 5.972, 18.641], [3.859, 10.13, 21.361], [0.446, 10.286, 19.235], [9.112, 6.292, 20.866], [2.022, 1.447, 18.806], [7.36, 10.132, 21.363], [5.61, 3.766, 21.066], [7.36, 0.999, 22.838], [2.109, 2.294, 22.461], [0.359, 10.131, 21.362], [9.113, 3.762, 21.061], [7.362, 4.878, 21.342], [0.362, 0.997, 22.838], [3.857, 8.682, 22.881], [0.986, 1.642, 15.809], [3.86, 0.996, 22.836], [4.057, 3.527, 15.24], [4.136, 2.545, 18.417], [0.429, 5.048, 19.254], [5.588, 0.066, 17.224], [5.61, 9.02, 21.073], [7.362, 3.441, 22.876], [5.61, 1.048, 20.879], [5.608, 7.538, 22.452], [2.095, 5.621, 16.808], [7.141, 9.075, 17.534], [0.918, 2.936, 14.342], [3.859, 4.878, 21.344], [2.108, 9.017, 21.07], [7.419, 5.032, 19.249], [9.11, 1.043, 20.88], [0.051, 7.492, 18.723], [7.357, 6.244, 22.816], [5.257, 8.008, 17.917], [3.856, 9.378, 17.442], [0.236, 2.249, 19.013], [3.555, 8.837, 15.537], [3.858, 3.439, 22.877], [9.159, 1.151, 18.608], [2.234, 9.647, 14.366], [5.798, 6.165, 18.681], [7.841, 2.884, 14.102], [3.89, 2.239, 13.246], [7.778, 3.95, 16.353], [8.34, 0.402, 14.674], [2.058, 4.179, 12.451], [9.594, 1.664, 16.532], [7.234, 9.035, 15.576], [5.797, 7.012, 15.066]]}, "run_times": ["melt and quench of 2 cells with the learned potential PET-MAD, 64 runs (152 atoms): 2,760 to 8,044 s each on 4 vCPUs (AMD EPYC).", "r²SCAN relaxation, 127 runs (152 atoms): 263 to 1,882 s each on 16 vCPUs (AMD EPYC, Intel Xeon).", "HSE06 single point, 4 runs (152 atoms): 665 to 1,235 s each on 16 vCPUs (AMD EPYC, Intel Xeon)."]}